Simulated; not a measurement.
{"formula": "LaRh2P", "space_group": "Cmcm", "property": "Bader charges", "method": {"name": "r²SCAN, with Bader's analysis of the density", "program": "our DFT code", "known_error": "In our tests on over 100 crystals, our DFT code's and VASP's mean charges of an element differed by 0.01 e in the median, and by about 0.3 e at most, in perchlorates, where our DFT code's match a calculation with all the electrons."}, "notes": ["Sites are numbered by element in the order of the structure's list, and are given only where an element's atoms differ by 0.05 e or more.", "A Bader charge is not an oxidation state: in a salt it's usually smaller, and in an alloy it also counts how the atoms share the space.", "Our own script averages the atoms' charges, and gives any maximum of the density on a bond between two like atoms of a non-metal or metalloid to those atoms.", "Electrons between the atoms, as in an electride, count as an atom's unless the density has a maximum there."], "values": {"mean_charges_e": {"La": 1.54, "Rh": -0.58, "P": -0.37}, "charges_of_unlike_sites_e": {"Rh1": -0.92, "Rh2": -0.25}, "mean_basin_volumes_Å3": {"La": 20.0, "Rh": 19.0, "P": 15.2}}, "structure": {"cell": {"a": 4.014, "b": 18.321, "c": 3.981}, "sites": [["La", "4c", 0, 0.0995, 0.25], ["Rh", "4c", 0, 0.4484, 0.25], ["Rh", "4c", 0, 0.7505, 0.25], ["P", "4c", 0, 0.3222, 0.25]], "relaxed_in": "r²SCAN", "starting_structure": "a calculated one from the Open Quantum Materials Database"}, "ground_state": {"method": "r²SCAN", "program": "our DFT code", "energy_above_hull_meV_per_atom": 0, "magnetic_order": "none"}, "run_times": {"this_property": ["Our DFT code, r²SCAN single point with Bader charges (8 atoms, 576 k-points): 35 s on 4 vCPUs (AMD EPYC)."]}}